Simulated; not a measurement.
{"series": "A molecule breaks one of a surface atom's bonds (the etchant: HF; the proton's relay: a group of the surface; the atom's end groups: F; the atom's bonds to the solid: 3; the kind of bond: one to the solid)", "what_changes": "the surface and its site, and where an atom has unlike bonds the one that breaks", "about": "These values are gathered from the members' own records, and the series may have further members that aren't given here. A pair of members is compared in the methods that have both. The methods disagree on it if two put it in opposite orders, each by more than any stated margin, and it's otherwise too close to tell if one is within that margin. Signs are counted likewise. A percentage is null where the mean size is within the margin. Agreement between methods doesn't show that they're right.", "quantities": [{"quantity": "the barrier from the lowest earlier minimum on the surface to the saddle, in eV", "methods_and_checks": [{"for": ["amorphous SiO₂ with 4.1 OH per nm²; site 1; (*O)₃SiF; bond to *O (a back bond)", "amorphous SiO₂ with 4.1 OH per nm²; site 3; (*O)₃SiF; bond to *O (a back bond)", "α-cristobalite SiO₂(101) with 4.9 single silanols per nm²; site 1; (*O)₃SiF; bond to *O (a back bond)", "β-Si₃N₄(0001) with 6.0 NH₂ and 6.0 NH per nm²; site 1; (*N)₂(*NH)SiF; bond to *N (a back bond)", "β-Si₃N₄(0001) with 6.0 NH₂ and 6.0 NH per nm²; site 1; (*N)₂(*NH)SiF; bond to *NH (a back bond)"], "about": "Plane-wave PAW DFT on slabs in the DFT code, with no zero-point terms. A learned potential proposed the structures, r²SCAN+rVV10 converged them, and any other method is a single point on those. Where 17 saddles from the same search were set against experiments, mostly for small molecules on silicon and metals, r²SCAN+rVV10's energy from the gas was off by 0.38 eV on average (70% of their mean size), and too low in 16. Against seven measured activation energies of eliminations from silanes, halodisilanes and germanes in the gas, r²SCAN+rVV10 with zero-point terms was off by 0.18 eV on average (8%), and missed our mark on the changes between like reactions (0.28 eV off, or about 100% of their mean size). On those molecules ωB97M-V (7%) and CCSD(T) (5%) met our marks. The highest step of one atom's removal didn't predict the measured activation energies of eight whole etches of Si and SiO₂, and missed our mark. Three of those, all by halogens or their atoms, had a stage for which no path to a stable product was found, and the other five were off by 0.8 eV on average (about 80%). RPBE has no dispersion term, so can put a state that dispersion binds, as it does a large adsorbed molecule, far too high. The methods' agreement is therefore also counted without it. A value “on a cluster” is a hybrid's on the slab, corrected to the named method on a cluster that is cut from it, and so isn't independent of that hybrid's."}, {"for": ["amorphous Si₂N₂O with 1.7 NH₂, 3.4 OH and 3.4 NH per nm²; site 1; (*NH)₂(*O)SiF; bond to *NH (a back bond)"], "about": "Plane-wave PAW DFT on slabs in the DFT code, with no zero-point terms. A learned potential proposed the structures, r²SCAN+rVV10 converged them, and any other method is a single point on those. Where 17 saddles from the same search were set against experiments, mostly for small molecules on silicon and metals, r²SCAN+rVV10's energy from the gas was off by 0.38 eV on average (70% of their mean size), and too low in 16. Against seven measured activation energies of eliminations from silanes, halodisilanes and germanes in the gas, r²SCAN+rVV10 with zero-point terms was off by 0.18 eV on average (8%), and missed our mark on the changes between like reactions (0.28 eV off, or about 100% of their mean size). On those molecules ωB97M-V (7%) and CCSD(T) (5%) met our marks. The highest step of one atom's removal didn't predict the measured activation energies of eight whole etches of Si and SiO₂, and missed our mark. Three of those, all by halogens or their atoms, had a stage for which no path to a stable product was found, and the other five were off by 0.8 eV on average (about 80%). RPBE has no dispersion term, so can put a state that dispersion binds, as it does a large adsorbed molecule, far too high. The methods' agreement is therefore also counted without it."}], "members": [{"member": "amorphous SiO₂ with 4.1 OH per nm²; site 1; (*O)₃SiF; bond to *O (a back bond)", "note": "Its own record lists a doubt. It counts from a form of the surface 0.24 eV below the prepared one.", "r²SCAN+rVV10": 0.88, "CCSD(T) on a cluster": 1.02, "HSE06-D3(BJ)": 0.97, "rev-vdW-DF2": 0.82, "RPBE": 0.97, "ωB97M-V": 0.94}, {"member": "amorphous SiO₂ with 4.1 OH per nm²; site 3; (*O)₃SiF; bond to *O (a back bond)", "note": "Its own record lists a doubt.", "r²SCAN+rVV10": 1.66, "CCSD(T) on a cluster": 1.79, "HSE06-D3(BJ)": 1.76, "rev-vdW-DF2": 1.63, "RPBE": 1.88, "ωB97M-V": 1.66}, {"member": "amorphous Si₂N₂O with 1.7 NH₂, 3.4 OH and 3.4 NH per nm²; site 1; (*NH)₂(*O)SiF; bond to *NH (a back bond)", "note": "Its own record lists a doubt.", "r²SCAN+rVV10": 1.24, "HSE06-D3(BJ)": 1.36, "rev-vdW-DF2": 1.25, "RPBE": 1.5, "ωB97M-V": 1.3}, {"member": "α-cristobalite SiO₂(101) with 4.9 single silanols per nm²; site 1; (*O)₃SiF; bond to *O (a back bond)", "r²SCAN+rVV10": 1.82, "CCSD(T) on a cluster": 2.03, "HSE06-D3(BJ)": 1.96, "rev-vdW-DF2": 1.82, "RPBE": 2.09, "ωB97M-V": 1.9}, {"member": "β-Si₃N₄(0001) with 6.0 NH₂ and 6.0 NH per nm²; site 1; (*N)₂(*NH)SiF; bond to *N (a back bond)", "note": "Its own record lists a doubt.", "r²SCAN+rVV10": 2.19, "CCSD(T) on a cluster": 2.35, "HSE06-D3(BJ)": 2.31, "rev-vdW-DF2": 2.14, "RPBE": 2.25, "ωB97M-V": 2.27}, {"member": "β-Si₃N₄(0001) with 6.0 NH₂ and 6.0 NH per nm²; site 1; (*N)₂(*NH)SiF; bond to *NH (a back bond)", "note": "Its own record lists a doubt. The bond may stay as a dative one, so this is an addition across it.", "r²SCAN+rVV10": 1.33, "CCSD(T) on a cluster": 1.49, "HSE06-D3(BJ)": 1.4, "rev-vdW-DF2": 1.32, "RPBE": 1.53, "ωB97M-V": 1.44}], "agreement": {"margin": 0.03, "all methods but CCSD(T) on a cluster and RPBE": {"on_each_member's_sign": {"agree": 6, "disagree": 0}, "on_each_pair's_order": {"agree": 15, "disagree": 0}}, "all methods": {"on_each_member's_sign": {"agree": 6, "disagree": 0}, "on_each_pair's_order": {"agree": 14, "disagree": 0, "too_close_to_tell": 1}}, "HSE06-D3(BJ) against r²SCAN+rVV10": {"on_each_member's_sign": {"agree": 6, "disagree": 0}, "on_each_pair's_order": {"agree": 15, "disagree": 0}, "mean_difference": 0.107, "mean_absolute_difference_as_percent_of_the_mean_size": 7.0, "mean_absolute_difference_in_changes_between_members_as_percent_of_their_mean_size": 5.3}, "rev-vdW-DF2 against r²SCAN+rVV10": {"on_each_member's_sign": {"agree": 6, "disagree": 0}, "on_each_pair's_order": {"agree": 15, "disagree": 0}, "mean_difference": -0.0233, "mean_absolute_difference_as_percent_of_the_mean_size": 1.8, "mean_absolute_difference_in_changes_between_members_as_percent_of_their_mean_size": 6.0}, "ωB97M-V against r²SCAN+rVV10": {"on_each_member's_sign": {"agree": 6, "disagree": 0}, "on_each_pair's_order": {"agree": 15, "disagree": 0}, "mean_difference": 0.065, "mean_absolute_difference_as_percent_of_the_mean_size": 4.3, "mean_absolute_difference_in_changes_between_members_as_percent_of_their_mean_size": 7.3}, "RPBE against r²SCAN+rVV10": {"on_each_member's_sign": {"agree": 6, "disagree": 0}, "on_each_pair's_order": {"agree": 14, "disagree": 0, "too_close_to_tell": 1}, "mean_difference": 0.183, "mean_absolute_difference_as_percent_of_the_mean_size": 12.1, "mean_absolute_difference_in_changes_between_members_as_percent_of_their_mean_size": 18.3}, "CCSD(T) on a cluster against r²SCAN+rVV10": {"on_each_member's_sign": {"agree": 5, "disagree": 0}, "on_each_pair's_order": {"agree": 10, "disagree": 0}, "mean_difference": 0.16, "mean_absolute_difference_as_percent_of_the_mean_size": 10.2, "mean_absolute_difference_in_changes_between_members_as_percent_of_their_mean_size": 5.8}}}, {"quantity": "the largest rise on the whole way from the reactants to the products, any desorption included, in eV", "methods_and_checks": [{"for": ["amorphous SiO₂ with 4.1 OH per nm²; site 1; (*O)₃SiF; bond to *O (a back bond)", "amorphous SiO₂ with 4.1 OH per nm²; site 3; (*O)₃SiF; bond to *O (a back bond)", "α-cristobalite SiO₂(101) with 4.9 single silanols per nm²; site 1; (*O)₃SiF; bond to *O (a back bond)", "β-Si₃N₄(0001) with 6.0 NH₂ and 6.0 NH per nm²; site 1; (*N)₂(*NH)SiF; bond to *N (a back bond)", "β-Si₃N₄(0001) with 6.0 NH₂ and 6.0 NH per nm²; site 1; (*N)₂(*NH)SiF; bond to *NH (a back bond)"], "about": "Plane-wave PAW DFT on slabs in the DFT code, with no zero-point terms. A learned potential proposed the structures, r²SCAN+rVV10 converged them, and any other method is a single point on those. Where 17 saddles from the same search were set against experiments, mostly for small molecules on silicon and metals, r²SCAN+rVV10's energy from the gas was off by 0.38 eV on average (70% of their mean size), and too low in 16. Against seven measured activation energies of eliminations from silanes, halodisilanes and germanes in the gas, r²SCAN+rVV10 with zero-point terms was off by 0.18 eV on average (8%), and missed our mark on the changes between like reactions (0.28 eV off, or about 100% of their mean size). On those molecules ωB97M-V (7%) and CCSD(T) (5%) met our marks. The highest step of one atom's removal didn't predict the measured activation energies of eight whole etches of Si and SiO₂, and missed our mark. Three of those, all by halogens or their atoms, had a stage for which no path to a stable product was found, and the other five were off by 0.8 eV on average (about 80%). RPBE has no dispersion term, so can put a state that dispersion binds, as it does a large adsorbed molecule, far too high. The methods' agreement is therefore also counted without it. A value “on a cluster” is a hybrid's on the slab, corrected to the named method on a cluster that is cut from it, and so isn't independent of that hybrid's."}, {"for": ["amorphous Si₂N₂O with 1.7 NH₂, 3.4 OH and 3.4 NH per nm²; site 1; (*NH)₂(*O)SiF; bond to *NH (a back bond)"], "about": "Plane-wave PAW DFT on slabs in the DFT code, with no zero-point terms. A learned potential proposed the structures, r²SCAN+rVV10 converged them, and any other method is a single point on those. Where 17 saddles from the same search were set against experiments, mostly for small molecules on silicon and metals, r²SCAN+rVV10's energy from the gas was off by 0.38 eV on average (70% of their mean size), and too low in 16. Against seven measured activation energies of eliminations from silanes, halodisilanes and germanes in the gas, r²SCAN+rVV10 with zero-point terms was off by 0.18 eV on average (8%), and missed our mark on the changes between like reactions (0.28 eV off, or about 100% of their mean size). On those molecules ωB97M-V (7%) and CCSD(T) (5%) met our marks. The highest step of one atom's removal didn't predict the measured activation energies of eight whole etches of Si and SiO₂, and missed our mark. Three of those, all by halogens or their atoms, had a stage for which no path to a stable product was found, and the other five were off by 0.8 eV on average (about 80%). RPBE has no dispersion term, so can put a state that dispersion binds, as it does a large adsorbed molecule, far too high. The methods' agreement is therefore also counted without it."}], "members": [{"member": "amorphous SiO₂ with 4.1 OH per nm²; site 1; (*O)₃SiF; bond to *O (a back bond)", "note": "Its own record lists a doubt. It counts from a form of the surface 0.24 eV below the prepared one.", "r²SCAN+rVV10": 0.88, "CCSD(T) on a cluster": 1.02, "HSE06-D3(BJ)": 0.97, "rev-vdW-DF2": 0.82, "RPBE": 0.97, "ωB97M-V": 0.94}, {"member": "amorphous SiO₂ with 4.1 OH per nm²; site 3; (*O)₃SiF; bond to *O (a back bond)", "note": "Its own record lists a doubt.", "r²SCAN+rVV10": 1.66, "CCSD(T) on a cluster": 1.79, "HSE06-D3(BJ)": 1.76, "rev-vdW-DF2": 1.63, "RPBE": 1.88, "ωB97M-V": 1.66}, {"member": "amorphous Si₂N₂O with 1.7 NH₂, 3.4 OH and 3.4 NH per nm²; site 1; (*NH)₂(*O)SiF; bond to *NH (a back bond)", "note": "Its own record lists a doubt.", "r²SCAN+rVV10": 1.24, "HSE06-D3(BJ)": 1.36, "rev-vdW-DF2": 1.25, "RPBE": 1.5, "ωB97M-V": 1.3}, {"member": "α-cristobalite SiO₂(101) with 4.9 single silanols per nm²; site 1; (*O)₃SiF; bond to *O (a back bond)", "r²SCAN+rVV10": 1.82, "CCSD(T) on a cluster": 2.03, "HSE06-D3(BJ)": 1.96, "rev-vdW-DF2": 1.82, "RPBE": 2.09, "ωB97M-V": 1.9}, {"member": "β-Si₃N₄(0001) with 6.0 NH₂ and 6.0 NH per nm²; site 1; (*N)₂(*NH)SiF; bond to *N (a back bond)", "note": "Its own record lists a doubt.", "r²SCAN+rVV10": 2.19, "CCSD(T) on a cluster": 2.35, "HSE06-D3(BJ)": 2.31, "rev-vdW-DF2": 2.14, "RPBE": 2.25, "ωB97M-V": 2.27}, {"member": "β-Si₃N₄(0001) with 6.0 NH₂ and 6.0 NH per nm²; site 1; (*N)₂(*NH)SiF; bond to *NH (a back bond)", "note": "Its own record lists a doubt. The bond may stay as a dative one, so this is an addition across it.", "r²SCAN+rVV10": 1.33, "CCSD(T) on a cluster": 1.49, "HSE06-D3(BJ)": 1.4, "rev-vdW-DF2": 1.32, "RPBE": 1.53, "ωB97M-V": 1.44}], "agreement": {"margin": 0.03, "all methods but CCSD(T) on a cluster and RPBE": {"on_each_member's_sign": {"agree": 6, "disagree": 0}, "on_each_pair's_order": {"agree": 15, "disagree": 0}}, "all methods": {"on_each_member's_sign": {"agree": 6, "disagree": 0}, "on_each_pair's_order": {"agree": 14, "disagree": 0, "too_close_to_tell": 1}}, "HSE06-D3(BJ) against r²SCAN+rVV10": {"on_each_member's_sign": {"agree": 6, "disagree": 0}, "on_each_pair's_order": {"agree": 15, "disagree": 0}, "mean_difference": 0.107, "mean_absolute_difference_as_percent_of_the_mean_size": 7.0, "mean_absolute_difference_in_changes_between_members_as_percent_of_their_mean_size": 5.3}, "rev-vdW-DF2 against r²SCAN+rVV10": {"on_each_member's_sign": {"agree": 6, "disagree": 0}, "on_each_pair's_order": {"agree": 15, "disagree": 0}, "mean_difference": -0.0233, "mean_absolute_difference_as_percent_of_the_mean_size": 1.8, "mean_absolute_difference_in_changes_between_members_as_percent_of_their_mean_size": 6.0}, "ωB97M-V against r²SCAN+rVV10": {"on_each_member's_sign": {"agree": 6, "disagree": 0}, "on_each_pair's_order": {"agree": 15, "disagree": 0}, "mean_difference": 0.065, "mean_absolute_difference_as_percent_of_the_mean_size": 4.3, "mean_absolute_difference_in_changes_between_members_as_percent_of_their_mean_size": 7.3}, "RPBE against r²SCAN+rVV10": {"on_each_member's_sign": {"agree": 6, "disagree": 0}, "on_each_pair's_order": {"agree": 14, "disagree": 0, "too_close_to_tell": 1}, "mean_difference": 0.183, "mean_absolute_difference_as_percent_of_the_mean_size": 12.1, "mean_absolute_difference_in_changes_between_members_as_percent_of_their_mean_size": 18.3}, "CCSD(T) on a cluster against r²SCAN+rVV10": {"on_each_member's_sign": {"agree": 5, "disagree": 0}, "on_each_pair's_order": {"agree": 10, "disagree": 0}, "mean_difference": 0.16, "mean_absolute_difference_as_percent_of_the_mean_size": 10.2, "mean_absolute_difference_in_changes_between_members_as_percent_of_their_mean_size": 5.8}}}, {"quantity": "the saddle's energy from the gas, in eV", "methods_and_checks": [{"for": ["amorphous SiO₂ with 4.1 OH per nm²; site 1; (*O)₃SiF; bond to *O (a back bond)", "amorphous SiO₂ with 4.1 OH per nm²; site 3; (*O)₃SiF; bond to *O (a back bond)", "α-cristobalite SiO₂(101) with 4.9 single silanols per nm²; site 1; (*O)₃SiF; bond to *O (a back bond)", "β-Si₃N₄(0001) with 6.0 NH₂ and 6.0 NH per nm²; site 1; (*N)₂(*NH)SiF; bond to *N (a back bond)", "β-Si₃N₄(0001) with 6.0 NH₂ and 6.0 NH per nm²; site 1; (*N)₂(*NH)SiF; bond to *NH (a back bond)"], "about": "Plane-wave PAW DFT on slabs in the DFT code, with no zero-point terms. A learned potential proposed the structures, r²SCAN+rVV10 converged them, and any other method is a single point on those. Where 17 saddles from the same search were set against experiments, mostly for small molecules on silicon and metals, r²SCAN+rVV10's energy from the gas was off by 0.38 eV on average (70% of their mean size), and too low in 16. Against seven measured activation energies of eliminations from silanes, halodisilanes and germanes in the gas, r²SCAN+rVV10 with zero-point terms was off by 0.18 eV on average (8%), and missed our mark on the changes between like reactions (0.28 eV off, or about 100% of their mean size). On those molecules ωB97M-V (7%) and CCSD(T) (5%) met our marks. The highest step of one atom's removal didn't predict the measured activation energies of eight whole etches of Si and SiO₂, and missed our mark. Three of those, all by halogens or their atoms, had a stage for which no path to a stable product was found, and the other five were off by 0.8 eV on average (about 80%). RPBE has no dispersion term, so can put a state that dispersion binds, as it does a large adsorbed molecule, far too high. The methods' agreement is therefore also counted without it. A value “on a cluster” is a hybrid's on the slab, corrected to the named method on a cluster that is cut from it, and so isn't independent of that hybrid's."}, {"for": ["amorphous Si₂N₂O with 1.7 NH₂, 3.4 OH and 3.4 NH per nm²; site 1; (*NH)₂(*O)SiF; bond to *NH (a back bond)"], "about": "Plane-wave PAW DFT on slabs in the DFT code, with no zero-point terms. A learned potential proposed the structures, r²SCAN+rVV10 converged them, and any other method is a single point on those. Where 17 saddles from the same search were set against experiments, mostly for small molecules on silicon and metals, r²SCAN+rVV10's energy from the gas was off by 0.38 eV on average (70% of their mean size), and too low in 16. Against seven measured activation energies of eliminations from silanes, halodisilanes and germanes in the gas, r²SCAN+rVV10 with zero-point terms was off by 0.18 eV on average (8%), and missed our mark on the changes between like reactions (0.28 eV off, or about 100% of their mean size). On those molecules ωB97M-V (7%) and CCSD(T) (5%) met our marks. The highest step of one atom's removal didn't predict the measured activation energies of eight whole etches of Si and SiO₂, and missed our mark. Three of those, all by halogens or their atoms, had a stage for which no path to a stable product was found, and the other five were off by 0.8 eV on average (about 80%). RPBE has no dispersion term, so can put a state that dispersion binds, as it does a large adsorbed molecule, far too high. The methods' agreement is therefore also counted without it."}], "members": [{"member": "amorphous SiO₂ with 4.1 OH per nm²; site 1; (*O)₃SiF; bond to *O (a back bond)", "note": "Its own record lists a doubt. It counts from a form of the surface 0.24 eV below the prepared one.", "r²SCAN+rVV10": 0.22, "CCSD(T) on a cluster": 0.52, "HSE06-D3(BJ)": 0.44, "rev-vdW-DF2": 0.29, "RPBE": 0.8, "ωB97M-V": 0.4}, {"member": "amorphous SiO₂ with 4.1 OH per nm²; site 3; (*O)₃SiF; bond to *O (a back bond)", "note": "Its own record lists a doubt.", "r²SCAN+rVV10": 0.96, "CCSD(T) on a cluster": 1.19, "HSE06-D3(BJ)": 1.17, "rev-vdW-DF2": 1.04, "RPBE": 1.59, "ωB97M-V": 1.05}, {"member": "amorphous Si₂N₂O with 1.7 NH₂, 3.4 OH and 3.4 NH per nm²; site 1; (*NH)₂(*O)SiF; bond to *NH (a back bond)", "note": "Its own record lists a doubt.", "r²SCAN+rVV10": 0.26, "HSE06-D3(BJ)": 0.47, "rev-vdW-DF2": 0.35, "RPBE": 0.95, "ωB97M-V": 0.5}, {"member": "α-cristobalite SiO₂(101) with 4.9 single silanols per nm²; site 1; (*O)₃SiF; bond to *O (a back bond)", "r²SCAN+rVV10": 1.15, "CCSD(T) on a cluster": 1.44, "HSE06-D3(BJ)": 1.34, "rev-vdW-DF2": 1.21, "RPBE": 1.73, "ωB97M-V": 1.28}, {"member": "β-Si₃N₄(0001) with 6.0 NH₂ and 6.0 NH per nm²; site 1; (*N)₂(*NH)SiF; bond to *N (a back bond)", "note": "Its own record lists a doubt.", "r²SCAN+rVV10": 1.37, "CCSD(T) on a cluster": 1.72, "HSE06-D3(BJ)": 1.59, "rev-vdW-DF2": 1.4, "RPBE": 1.85, "ωB97M-V": 1.61}, {"member": "β-Si₃N₄(0001) with 6.0 NH₂ and 6.0 NH per nm²; site 1; (*N)₂(*NH)SiF; bond to *NH (a back bond)", "note": "Its own record lists a doubt. The bond may stay as a dative one, so this is an addition across it.", "r²SCAN+rVV10": 0.51, "CCSD(T) on a cluster": 0.85, "HSE06-D3(BJ)": 0.69, "rev-vdW-DF2": 0.58, "RPBE": 1.13, "ωB97M-V": 0.78}], "agreement": {"margin": 0.03, "all methods but CCSD(T) on a cluster and RPBE": {"on_each_member's_sign": {"agree": 6, "disagree": 0}, "on_each_pair's_order": {"agree": 14, "disagree": 0, "too_close_to_tell": 1}}, "all methods": {"on_each_member's_sign": {"agree": 6, "disagree": 0}, "on_each_pair's_order": {"agree": 14, "disagree": 0, "too_close_to_tell": 1}}, "HSE06-D3(BJ) against r²SCAN+rVV10": {"on_each_member's_sign": {"agree": 6, "disagree": 0}, "on_each_pair's_order": {"agree": 14, "disagree": 0, "too_close_to_tell": 1}, "mean_difference": 0.205, "mean_absolute_difference_as_percent_of_the_mean_size": 27.5, "mean_absolute_difference_in_changes_between_members_as_percent_of_their_mean_size": 3.3}, "rev-vdW-DF2 against r²SCAN+rVV10": {"on_each_member's_sign": {"agree": 6, "disagree": 0}, "on_each_pair's_order": {"agree": 15, "disagree": 0}, "mean_difference": 0.0667, "mean_absolute_difference_as_percent_of_the_mean_size": 8.9, "mean_absolute_difference_in_changes_between_members_as_percent_of_their_mean_size": 4.1}, "ωB97M-V against r²SCAN+rVV10": {"on_each_member's_sign": {"agree": 6, "disagree": 0}, "on_each_pair's_order": {"agree": 15, "disagree": 0}, "mean_difference": 0.192, "mean_absolute_difference_as_percent_of_the_mean_size": 25.7, "mean_absolute_difference_in_changes_between_members_as_percent_of_their_mean_size": 14.5}, "RPBE against r²SCAN+rVV10": {"on_each_member's_sign": {"agree": 6, "disagree": 0}, "on_each_pair's_order": {"agree": 15, "disagree": 0}, "mean_difference": 0.597, "mean_absolute_difference_as_percent_of_the_mean_size": 80.1, "mean_absolute_difference_in_changes_between_members_as_percent_of_their_mean_size": 14.0}, "CCSD(T) on a cluster against r²SCAN+rVV10": {"on_each_member's_sign": {"agree": 5, "disagree": 0}, "on_each_pair's_order": {"agree": 10, "disagree": 0}, "mean_difference": 0.302, "mean_absolute_difference_as_percent_of_the_mean_size": 35.9, "mean_absolute_difference_in_changes_between_members_as_percent_of_their_mean_size": 9.9}}}, {"quantity": "the adsorption energy, in eV", "methods_and_checks": [{"for": ["amorphous SiO₂ with 4.1 OH per nm²; site 1; (*O)₃SiF; bond to *O (a back bond)", "amorphous SiO₂ with 4.1 OH per nm²; site 3; (*O)₃SiF; bond to *O (a back bond)", "α-cristobalite SiO₂(101) with 4.9 single silanols per nm²; site 1; (*O)₃SiF; bond to *O (a back bond)", "β-Si₃N₄(0001) with 6.0 NH₂ and 6.0 NH per nm²; site 1; (*N)₂(*NH)SiF; bond to *N (a back bond)", "β-Si₃N₄(0001) with 6.0 NH₂ and 6.0 NH per nm²; site 1; (*N)₂(*NH)SiF; bond to *NH (a back bond)"], "about": "Plane-wave PAW DFT on slabs in the DFT code, with no zero-point terms. A learned potential proposed the structures, r²SCAN+rVV10 converged them, and any other method is a single point on those. Where 17 saddles from the same search were set against experiments, mostly for small molecules on silicon and metals, r²SCAN+rVV10's energy from the gas was off by 0.38 eV on average (70% of their mean size), and too low in 16. Against seven measured activation energies of eliminations from silanes, halodisilanes and germanes in the gas, r²SCAN+rVV10 with zero-point terms was off by 0.18 eV on average (8%), and missed our mark on the changes between like reactions (0.28 eV off, or about 100% of their mean size). On those molecules ωB97M-V (7%) and CCSD(T) (5%) met our marks. The highest step of one atom's removal didn't predict the measured activation energies of eight whole etches of Si and SiO₂, and missed our mark. Three of those, all by halogens or their atoms, had a stage for which no path to a stable product was found, and the other five were off by 0.8 eV on average (about 80%). RPBE has no dispersion term, so can put a state that dispersion binds, as it does a large adsorbed molecule, far too high. The methods' agreement is therefore also counted without it. A value “on a cluster” is a hybrid's on the slab, corrected to the named method on a cluster that is cut from it, and so isn't independent of that hybrid's."}, {"for": ["amorphous Si₂N₂O with 1.7 NH₂, 3.4 OH and 3.4 NH per nm²; site 1; (*NH)₂(*O)SiF; bond to *NH (a back bond)"], "about": "Plane-wave PAW DFT on slabs in the DFT code, with no zero-point terms. A learned potential proposed the structures, r²SCAN+rVV10 converged them, and any other method is a single point on those. Where 17 saddles from the same search were set against experiments, mostly for small molecules on silicon and metals, r²SCAN+rVV10's energy from the gas was off by 0.38 eV on average (70% of their mean size), and too low in 16. Against seven measured activation energies of eliminations from silanes, halodisilanes and germanes in the gas, r²SCAN+rVV10 with zero-point terms was off by 0.18 eV on average (8%), and missed our mark on the changes between like reactions (0.28 eV off, or about 100% of their mean size). On those molecules ωB97M-V (7%) and CCSD(T) (5%) met our marks. The highest step of one atom's removal didn't predict the measured activation energies of eight whole etches of Si and SiO₂, and missed our mark. Three of those, all by halogens or their atoms, had a stage for which no path to a stable product was found, and the other five were off by 0.8 eV on average (about 80%). RPBE has no dispersion term, so can put a state that dispersion binds, as it does a large adsorbed molecule, far too high. The methods' agreement is therefore also counted without it."}], "members": [{"member": "amorphous SiO₂ with 4.1 OH per nm²; site 1; (*O)₃SiF; bond to *O (a back bond)", "note": "Its own record lists a doubt. It counts from a form of the surface 0.24 eV below the prepared one.", "r²SCAN+rVV10": -0.65, "CCSD(T) on a cluster": -0.5, "HSE06-D3(BJ)": -0.53, "rev-vdW-DF2": -0.53, "RPBE": -0.17, "ωB97M-V": -0.53}, {"member": "amorphous SiO₂ with 4.1 OH per nm²; site 3; (*O)₃SiF; bond to *O (a back bond)", "note": "Its own record lists a doubt.", "r²SCAN+rVV10": -0.69, "CCSD(T) on a cluster": -0.61, "HSE06-D3(BJ)": -0.59, "rev-vdW-DF2": -0.59, "RPBE": -0.29, "ωB97M-V": -0.62}, {"member": "amorphous Si₂N₂O with 1.7 NH₂, 3.4 OH and 3.4 NH per nm²; site 1; (*NH)₂(*O)SiF; bond to *NH (a back bond)", "note": "Its own record lists a doubt.", "r²SCAN+rVV10": -0.97, "HSE06-D3(BJ)": -0.89, "rev-vdW-DF2": -0.91, "RPBE": -0.55, "ωB97M-V": -0.8}, {"member": "α-cristobalite SiO₂(101) with 4.9 single silanols per nm²; site 1; (*O)₃SiF; bond to *O (a back bond)", "r²SCAN+rVV10": -0.67, "CCSD(T) on a cluster": -0.59, "HSE06-D3(BJ)": -0.62, "rev-vdW-DF2": -0.62, "RPBE": -0.36, "ωB97M-V": -0.61}, {"member": "β-Si₃N₄(0001) with 6.0 NH₂ and 6.0 NH per nm²; site 1; (*N)₂(*NH)SiF; bond to *N (a back bond)", "note": "Its own record lists a doubt.", "r²SCAN+rVV10": -0.82, "CCSD(T) on a cluster": -0.63, "HSE06-D3(BJ)": -0.71, "rev-vdW-DF2": -0.74, "RPBE": -0.4, "ωB97M-V": -0.66}, {"member": "β-Si₃N₄(0001) with 6.0 NH₂ and 6.0 NH per nm²; site 1; (*N)₂(*NH)SiF; bond to *NH (a back bond)", "note": "Its own record lists a doubt. The bond may stay as a dative one, so this is an addition across it.", "r²SCAN+rVV10": -0.82, "CCSD(T) on a cluster": -0.64, "HSE06-D3(BJ)": -0.72, "rev-vdW-DF2": -0.74, "RPBE": -0.4, "ωB97M-V": -0.66}], "agreement": {"margin": 0.03, "all methods but CCSD(T) on a cluster and RPBE": {"on_each_member's_sign": {"agree": 6, "disagree": 0}, "on_each_pair's_order": {"agree": 12, "disagree": 0, "too_close_to_tell": 3}}, "all methods": {"on_each_member's_sign": {"agree": 6, "disagree": 0}, "on_each_pair's_order": {"agree": 10, "disagree": 0, "too_close_to_tell": 5}}, "HSE06-D3(BJ) against r²SCAN+rVV10": {"on_each_member's_sign": {"agree": 6, "disagree": 0}, "on_each_pair's_order": {"agree": 12, "disagree": 0, "too_close_to_tell": 3}, "mean_difference": 0.0933, "mean_absolute_difference_as_percent_of_the_mean_size": 12.1, "mean_absolute_difference_in_changes_between_members_as_percent_of_their_mean_size": 20.2}, "rev-vdW-DF2 against r²SCAN+rVV10": {"on_each_member's_sign": {"agree": 6, "disagree": 0}, "on_each_pair's_order": {"agree": 12, "disagree": 0, "too_close_to_tell": 3}, "mean_difference": 0.0817, "mean_absolute_difference_as_percent_of_the_mean_size": 10.6, "mean_absolute_difference_in_changes_between_members_as_percent_of_their_mean_size": 21.6}, "ωB97M-V against r²SCAN+rVV10": {"on_each_member's_sign": {"agree": 6, "disagree": 0}, "on_each_pair's_order": {"agree": 12, "disagree": 0, "too_close_to_tell": 3}, "mean_difference": 0.123, "mean_absolute_difference_as_percent_of_the_mean_size": 16.0, "mean_absolute_difference_in_changes_between_members_as_percent_of_their_mean_size": 39.4}, "RPBE against r²SCAN+rVV10": {"on_each_member's_sign": {"agree": 6, "disagree": 0}, "on_each_pair's_order": {"agree": 12, "disagree": 0, "too_close_to_tell": 3}, "mean_difference": 0.408, "mean_absolute_difference_as_percent_of_the_mean_size": 53.0, "mean_absolute_difference_in_changes_between_members_as_percent_of_their_mean_size": 41.7}, "CCSD(T) on a cluster against r²SCAN+rVV10": {"on_each_member's_sign": {"agree": 5, "disagree": 0}, "on_each_pair's_order": {"agree": 5, "disagree": 0, "too_close_to_tell": 5}, "mean_difference": 0.136, "mean_absolute_difference_as_percent_of_the_mean_size": 18.6, "mean_absolute_difference_in_changes_between_members_as_percent_of_their_mean_size": 65.3}}}, {"quantity": "the reaction energy, in eV", "methods_and_checks": [{"for": ["amorphous SiO₂ with 4.1 OH per nm²; site 1; (*O)₃SiF; bond to *O (a back bond)", "amorphous SiO₂ with 4.1 OH per nm²; site 3; (*O)₃SiF; bond to *O (a back bond)", "α-cristobalite SiO₂(101) with 4.9 single silanols per nm²; site 1; (*O)₃SiF; bond to *O (a back bond)", "β-Si₃N₄(0001) with 6.0 NH₂ and 6.0 NH per nm²; site 1; (*N)₂(*NH)SiF; bond to *N (a back bond)", "β-Si₃N₄(0001) with 6.0 NH₂ and 6.0 NH per nm²; site 1; (*N)₂(*NH)SiF; bond to *NH (a back bond)"], "about": "Plane-wave PAW DFT on slabs in the DFT code, with no zero-point terms. A learned potential proposed the structures, r²SCAN+rVV10 converged them, and any other method is a single point on those. Where 17 saddles from the same search were set against experiments, mostly for small molecules on silicon and metals, r²SCAN+rVV10's energy from the gas was off by 0.38 eV on average (70% of their mean size), and too low in 16. Against seven measured activation energies of eliminations from silanes, halodisilanes and germanes in the gas, r²SCAN+rVV10 with zero-point terms was off by 0.18 eV on average (8%), and missed our mark on the changes between like reactions (0.28 eV off, or about 100% of their mean size). On those molecules ωB97M-V (7%) and CCSD(T) (5%) met our marks. The highest step of one atom's removal didn't predict the measured activation energies of eight whole etches of Si and SiO₂, and missed our mark. Three of those, all by halogens or their atoms, had a stage for which no path to a stable product was found, and the other five were off by 0.8 eV on average (about 80%). RPBE has no dispersion term, so can put a state that dispersion binds, as it does a large adsorbed molecule, far too high. The methods' agreement is therefore also counted without it. A value “on a cluster” is a hybrid's on the slab, corrected to the named method on a cluster that is cut from it, and so isn't independent of that hybrid's."}, {"for": ["amorphous Si₂N₂O with 1.7 NH₂, 3.4 OH and 3.4 NH per nm²; site 1; (*NH)₂(*O)SiF; bond to *NH (a back bond)"], "about": "Plane-wave PAW DFT on slabs in the DFT code, with no zero-point terms. A learned potential proposed the structures, r²SCAN+rVV10 converged them, and any other method is a single point on those. Where 17 saddles from the same search were set against experiments, mostly for small molecules on silicon and metals, r²SCAN+rVV10's energy from the gas was off by 0.38 eV on average (70% of their mean size), and too low in 16. Against seven measured activation energies of eliminations from silanes, halodisilanes and germanes in the gas, r²SCAN+rVV10 with zero-point terms was off by 0.18 eV on average (8%), and missed our mark on the changes between like reactions (0.28 eV off, or about 100% of their mean size). On those molecules ωB97M-V (7%) and CCSD(T) (5%) met our marks. The highest step of one atom's removal didn't predict the measured activation energies of eight whole etches of Si and SiO₂, and missed our mark. Three of those, all by halogens or their atoms, had a stage for which no path to a stable product was found, and the other five were off by 0.8 eV on average (about 80%). RPBE has no dispersion term, so can put a state that dispersion binds, as it does a large adsorbed molecule, far too high. The methods' agreement is therefore also counted without it."}], "members": [{"member": "amorphous SiO₂ with 4.1 OH per nm²; site 1; (*O)₃SiF; bond to *O (a back bond)", "note": "Its own record lists a doubt. It counts from a form of the surface 0.24 eV below the prepared one.", "r²SCAN+rVV10": -1.4, "CCSD(T) on a cluster": -1.33, "HSE06-D3(BJ)": -1.33, "rev-vdW-DF2": -1.33, "RPBE": -1.37, "ωB97M-V": -1.34}, {"member": "amorphous SiO₂ with 4.1 OH per nm²; site 3; (*O)₃SiF; bond to *O (a back bond)", "note": "Its own record lists a doubt. It's to the lowest product found. The path's own is -1.50 eV in r²SCAN+rVV10.", "r²SCAN+rVV10": -1.66, "CCSD(T) on a cluster": -1.6, "HSE06-D3(BJ)": -1.54, "rev-vdW-DF2": -1.53, "RPBE": -1.3, "ωB97M-V": -1.61}, {"member": "amorphous Si₂N₂O with 1.7 NH₂, 3.4 OH and 3.4 NH per nm²; site 1; (*NH)₂(*O)SiF; bond to *NH (a back bond)", "note": "Its own record lists a doubt.", "r²SCAN+rVV10": -1.34, "HSE06-D3(BJ)": -1.14, "rev-vdW-DF2": -1.12, "RPBE": -0.69, "ωB97M-V": -1.29}, {"member": "α-cristobalite SiO₂(101) with 4.9 single silanols per nm²; site 1; (*O)₃SiF; bond to *O (a back bond)", "note": "It's to the lowest product found, which is at another bond or site than the path. The path's own is +0.21 eV in r²SCAN+rVV10.", "r²SCAN+rVV10": -0.47, "CCSD(T) on a cluster": -0.36, "HSE06-D3(BJ)": -0.32, "rev-vdW-DF2": -0.36, "RPBE": -0.07, "ωB97M-V": -0.41}, {"member": "β-Si₃N₄(0001) with 6.0 NH₂ and 6.0 NH per nm²; site 1; (*N)₂(*NH)SiF; bond to *N (a back bond)", "note": "Its own record lists a doubt. It's to the lowest product found, which is at another bond or site than the path. The path's own is +0.01 eV in r²SCAN+rVV10.", "r²SCAN+rVV10": -0.34, "CCSD(T) on a cluster": -0.21, "HSE06-D3(BJ)": -0.13, "rev-vdW-DF2": -0.18, "RPBE": 0.13, "ωB97M-V": -0.24}, {"member": "β-Si₃N₄(0001) with 6.0 NH₂ and 6.0 NH per nm²; site 1; (*N)₂(*NH)SiF; bond to *NH (a back bond)", "note": "Its own record lists a doubt. The bond may stay as a dative one, so this is an addition across it.", "r²SCAN+rVV10": 0.05, "CCSD(T) on a cluster": 0.28, "HSE06-D3(BJ)": 0.2, "rev-vdW-DF2": 0.16, "RPBE": 0.65, "ωB97M-V": 0.21}], "agreement": {"margin": 0.03, "all methods but CCSD(T) on a cluster and RPBE": {"on_each_member's_sign": {"agree": 6, "disagree": 0}, "on_each_pair's_order": {"agree": 15, "disagree": 0}}, "all methods": {"on_each_member's_sign": {"agree": 5, "disagree": 1}, "on_each_pair's_order": {"agree": 14, "disagree": 1}}, "HSE06-D3(BJ) against r²SCAN+rVV10": {"on_each_member's_sign": {"agree": 6, "disagree": 0}, "on_each_pair's_order": {"agree": 15, "disagree": 0}, "mean_difference": 0.15, "mean_absolute_difference_as_percent_of_the_mean_size": 17.1, "mean_absolute_difference_in_changes_between_members_as_percent_of_their_mean_size": 7.5}, "rev-vdW-DF2 against r²SCAN+rVV10": {"on_each_member's_sign": {"agree": 6, "disagree": 0}, "on_each_pair's_order": {"agree": 15, "disagree": 0}, "mean_difference": 0.133, "mean_absolute_difference_as_percent_of_the_mean_size": 15.2, "mean_absolute_difference_in_changes_between_members_as_percent_of_their_mean_size": 7.3}, "ωB97M-V against r²SCAN+rVV10": {"on_each_member's_sign": {"agree": 6, "disagree": 0}, "on_each_pair's_order": {"agree": 15, "disagree": 0}, "mean_difference": 0.08, "mean_absolute_difference_as_percent_of_the_mean_size": 9.1, "mean_absolute_difference_in_changes_between_members_as_percent_of_their_mean_size": 5.6}, "RPBE against r²SCAN+rVV10": {"on_each_member's_sign": {"agree": 5, "disagree": 1}, "on_each_pair's_order": {"agree": 14, "disagree": 1}, "mean_difference": 0.418, "mean_absolute_difference_as_percent_of_the_mean_size": 47.7, "mean_absolute_difference_in_changes_between_members_as_percent_of_their_mean_size": 30.9}, "CCSD(T) on a cluster against r²SCAN+rVV10": {"on_each_member's_sign": {"agree": 5, "disagree": 0}, "on_each_pair's_order": {"agree": 10, "disagree": 0}, "mean_difference": 0.12, "mean_absolute_difference_as_percent_of_the_mean_size": 15.3, "mean_absolute_difference_in_changes_between_members_as_percent_of_their_mean_size": 8.9}}}]}